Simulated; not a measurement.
{"film": "Mo", "face": "Mo(110)", "precursor": "Mo(CO)6", "co_reactants": ["HCHO"], "about": "A calculated cycle of thermal atomic layer deposition (ALD), in growth on one face of the film itself, so it says nothing of nucleation on another material. Its values are calculated, and use a measurement only where they say so. The precursor and the process may never have been tried, and volatility wasn't calculated. * marks an adsorbed species, (g) a gas and (s) a solid. Formulas show which atoms are joined, and no multiple bonds.", "caveat": "In rev-vdW-DF2's tests of this slab with Cl, CO and an adatom, a finer k-mesh than the energies' moved an energy of adsorption by up to 0.03 eV (1.5%), a wider cell (where the site was the same) by 0.02 eV (0.8%), and more held layers by 0.02 eV (0.9%), where the percentages are of those energies' mean size.", "series": ["Thermal ALD on Mo(110) with HCHO, in which the metal's precursor changes", "Thermal ALD on Mo(110) from Mo(CO)6, in which the co-reactant changes", "Thermal ALD from Mo(CO)6 and HCHO, in which the film or its face changes"], "conditions": "Mo(CO)6 at 10 Pa for 2 s, then HCHO at 100 Pa for 10 s, each followed by 5 s in vacuum.", "method": {"slab": "The slab was cut from the crystal at rev-vdW-DF2's lattice (a = 3.149 Å), and is 6.7 Å thick, with its lowest 50% of atoms held.", "dft": "Plane-wave PAW DFT in our DFT code. Each adsorbed fragment and each step was calculated alone on a slab about 11 to 14 Å wide. Learned potentials proposed poses and paths, and rev-vdW-DF2 gave the structures and the adsorbates' harmonic vibrations. r²SCAN+rVV10, optB88-vdW and RPBE are single points on those. optB88-vdW is close kin to rev-vdW-DF2, so their agreement shows little. RPBE has no dispersion, and can leave a molecule unbound on those structures, which acts as a false barrier to its landing, so its kinetics means little for bulky precursors.", "network": "The steps were listed by rule: the loss of each ligand, the scissions of small fragments, chosen transfers of H and of ligands, and the ways to volatile products. A step outside that list may be faster. A metal complex or silane that any of our cycles doses is taken only in the pose in which it lands, even where a step makes it on the face. Some have a form that is lower by 0.2 to about 2 eV, so such a step can be far too slow. No step here joins C* to C2*, which can matter. ", "rates": "Harmonic transition-state theory, on the adsorbates' own modes less a saddle's lowest, with those under 50 cm⁻¹ raised to that, and ideal gases with their full entropy. There's no tunnelling, and equivalent paths count once. Diffusion and a molecule's landing in its adsorbed state are assumed to have no barrier. An atom joins or leaves a solid, with no barrier, as a bare adatom. On a flat face a lone one usually lies well above the solid, so the last ligand may leave more easily at a real step or island. A metal atom can also do so with one of the face's O, as at a kink, and in a further run with one halogen. Either can give etching, which may or may not be real. Where DFT's layers of a compound film's own elements, or of Al or Zn, gather into islands, atoms also pass straight between those and the solids, which can speed etching as well as growth, though a step's values are a lone adatom's. Other atoms first have to leave theirs.", "simulation": "Our own mean-field rate equations, with 15 sites a nm² and nothing fitted to measurements, ran from the clean face for up to 100 cycles. Residues can go on building up for thousands, so even a growth that isn't marked as still changing may later fall, or stop. By-products never return, one with a metal, Si or B but no C or H leaves no faster than its vapour pressure in that functional allows (where it isn't also a reactant, and the calculated solids and 100 Pa of O2 can make it up; RPBE's is often many powers of ten above the others', and can give false etching), and the face keeps its structure. In a cycle, residues stay on top and block the face, and a solid that their chemical potentials favour is only noted. The precursor was also run by itself, on the steps that all its cycles on this face share, and once more with its metal's carbides, nitrides, oxides and phosphides free to grow and one atomic layer of the film within reach. Any carbon of its own can also become graphite, with no barrier, in a third such run, and in no other. In those three its own O, and its N except on a nitride, are crowded as its other fragments are. No other solid has a surface of its own, so the model can miss the growth of an oxide that ends a real window. The cycles ended sooner only where they repeated exactly, or were very slow to integrate. Any others are marked as still changing if their deposit varied by over 5% plus 0.005 atoms a nm² in the last 30, unless they swing. A swing's mean can depend on the time steps. Bare foreign adatoms that are under 1e-20 a site name no solid, unless the face also holds islands of them, or bare carbon chains.", "crowding": "A fragment's binding weakens as in DFT's layers of it, or of one with the same two or more atoms other than H, and steeply beyond the densest, which a small cell can make too sharp for a large ligand. Any other, and NH3, is raised by the layer's spreading pressure times its van der Waals footprint, and if it's volatile by at most its binding. Any attraction in DFT's layers is left out, unless single atoms gather into islands. A gas with a calculated vapour pressure counts as volatile above 1e-4 Pa, a sharp switch that can itself start or stop the growth. Only this cycle's own layers lend their curves, so another cycle on this face may crowd the same fragment differently. A molecule that may lie on top of the layer takes almost no room, so one that evaporates slowly can pile up past a layer. A metal complex's saddle is raised as its reactants are, and any other by the mean of its two sides. There are no hydrogen bonds between unlike species, so NH3 and H2O are hindered too much. In 5678 of our rev-vdW-DF2 calculations of a fragment or a saddle in a layer of another, made after this rule was chosen, the mean rise was 0.52 eV, and 0.80 eV by this rule, whose mean error was 0.50 eV (77% of the rises' mean size). 40% of those layers were of O, CO, Cl or F, and 75% on pure metals. A full layer can jam, since a step's products need their whole size in it, which can give a false lack of growth. Growth can be very sensitive to those sizes: making one residue 7% smaller cut one cycle's a hundredfold, and giving fragments that differ only in H their own sizes, in place of one, moved some onsets by over 200 K, in several functionals alike. The model also assumes that H crowds only H, that bare metal atoms crowd only each other, that a co-reactant's own O, N, halogen, Si, B, Al or Zn species crowd only each other (but for O beside a halide or oxide precursor), and that all the rest crowd each other. In DFT's layers those groups do crowd each other. The assumption stands in for a real layer's defects and for reactions on top of it, so the groups' amounts can add up to more than a real face holds. One further run has a single group."}, "checks_against_measurements": ["This model missed our pass mark against published processes (70% of each outcome right, and temperatures within 50 K, better than guessing their median and 75% in order). So did an earlier version, whose cases guided its changes. It ran at its own doses, on flat faces, and is fitted to no case, but wasn't built blind to any. Growth counted, self-limited or not, at any temperature that the paper tried, unless one foreign solid stayed favoured. The figures are rev-vdW-DF2's. Its new cases are too few for a pass. Of 6 processes that grew the metal, it grew it in 3, but all of those are just old cases with one more dose. In 6 that grew an oxide or a nitride, it grew no metal, but nothing else either. For 7 precursors, its temperatures of decomposition were a mean 219 K from the published ones (42% of the absolute temperature; +162 K with its sign), or 120 K (23%; +40 K) if their carbon can become graphite, against 85 K for guessing their median. Many of the published ones are only upper bounds, and one is disputed. On the old cases, which are no test of the changes, it grew the metal in 19 of the 24 that did (RPBE in 4, and rev-vdW-DF2 in 2 if every adsorbate crowds every other), and wrongly in 3 of the 11 that didn't. It was off by 78 K (16%; +58 K) in 18 lowest reported temperatures of growth, against 47 K for guessing, and by 267 K (50%; +255 K) in 8 of decomposition, or 126 K (24%; +37 K) with graphite, against 86 K. Temperatures outside 50 to 650 °C count as those ends, and without graphite 9 of the 15 precursors didn't decompose below 650 °C. Most of the processes that grew the metal burn the ligands of Ru, Rh or Ir, and none confirms the model's growth from a chloride, or of a silicide or an aluminide.", "Against the tabulated enthalpies of 26 whole reactions of 12 precursors (halides, carbonyls and RuO₄), for each molecule of precursor, the mean absolute error was 1.57 eV (47% of the mean size) in rev-vdW-DF2, 1.59 (47%) in r²SCAN+rVV10, 1.94 (57%) in optB88-vdW and 1.76 (52%) in RPBE. Every one was too far uphill in every method, so the methods' spread doesn't show this error. VASP repeated three of them in all but RPBE, and was a further 0.05 to 0.36 eV uphill (2% to 13% of the error). In rev-vdW-DF2, 93 differences between them of over 0.3 eV (5.1 on average) were 15% off, and 95% had the right sign. So rev-vdW-DF2 missed our pass mark (0.5 eV and 15%). For 3 that burn two precursors' ligands, the mean absolute error was 5.53 eV (8.9% of the mean size) in rev-vdW-DF2, 4.46 (7.1%) in r²SCAN+rVV10, 5.67 (9.1%) in optB88-vdW and 4.88 (7.8%) in RPBE. So rev-vdW-DF2 missed our pass mark (the same).", "Against 15 barriers of small molecules on Ru, Rh, Ir and NiAl, derived from measurements (three are those of functionals that match molecular beams, one of them RPBE), the mean absolute error was 0.41 eV (46% of the mean size) in rev-vdW-DF2, 0.50 (55%) in r²SCAN+rVV10, 0.35 (39%) in optB88-vdW and 0.16 (18%) in RPBE. On average rev-vdW-DF2 put the 7 from the gas 0.56 eV (77%) too low, the 5 splittings on the surface 0.29 eV (31%) too low and the 3 recombinations 0.28 eV (22%) too high. In rev-vdW-DF2, 29 differences between them of over 0.2 eV (0.87 on average) were 58% off, and 86% had the right sign. So rev-vdW-DF2 missed our pass mark (0.2 eV and 25%, with differences under 50% off and 85% right in sign). RPBE met it. Trends between faces are barely tested. No measured case had a halogen, a precursor or a large ligand, or was on Mo or a silicide.", "Against 9 binding energies of H, O and small molecules on Ru, Rh and Ir, derived from measurements, the mean absolute error was 0.33 eV (29% of the mean size) in rev-vdW-DF2, 0.49 (43%) in r²SCAN+rVV10, 0.33 (29%) in optB88-vdW and 0.29 (25%) in RPBE. In rev-vdW-DF2, all of them were too strong. RPBE's error is mostly that of NH₃ and two alkanes, which it binds too weakly or not at all. In rev-vdW-DF2, 7 differences between them of over 0.2 eV (0.61 on average) were 25% off, and 100% had the right sign. So rev-vdW-DF2 missed our pass mark (0.2 eV and 25%, with differences under 50% off and 85% right in sign). Trends between faces are barely tested. No measured case had a halogen, a precursor or a large ligand, or was on Mo or a compound."], "this_network": {"fragments": 39, "steps": {"with a saddle": 58, "with an estimated top": 2}, "layers": 10}, "how_steps_are_given": "Each functional's list is the reaction energy and the barrier (electronic, in eV), and log10 of the rate constant per second at 200, 300 and 400 °C. All are for the bare face, and count from reactants that lie apart, so crowding changes them. A rate is the constant times each reactant's coverage, and a landing's is for one site at its dose's pressure. The bonds and the prefactor are rev-vdW-DF2's, and the prefactor goes with the electronic barrier at 300 °C. The lists of fastest steps rank only scissions, chosen transfers and desorption, and not additions or most other reverse steps, which may be faster.", "cycle": {"simulation": "rev-vdW-DF2's at 325 °C", "outcome": "unlimited growth, with solid C favoured", "its last cycle's balance for each Mo atom, to two figures, without traces but with side reactions, which an endless supply of gas can make huge": "Mo(CO)6(g) + 420 HCHO(g) → Mo(s) + 420 CO(g) + 420 H2(g)", "route": "One closed route along that cycle's net flows, for one unit of Mo. Others run beside it, so its net reaction needn't be the balance. On balance this route takes up no HCHO.", "net": {"reaction": "Mo(CO)6(g) → Mo(s) + 6 CO(g)", "electronic energy, and free energy at 200, 300 and 400 °C with each gas at 1 bar, in eV": {"rev-vdW-DF2": [5.08, 1.32, 0.61, -0.1], "r²SCAN+rVV10": [5.26, 1.5, 0.79, 0.09], "optB88-vdW": [5.06, 1.31, 0.59, -0.11], "RPBE": [4.55, 0.79, 0.07, -0.63]}, "agreement": "The functionals agree on the sign at 300 °C, where they differ by up to 0.72 eV, or 140% of its mean size.", "by_other_methods": {"about": "Enthalpy at 298 K, partly from measurement. The gases and the solid's free atoms are in each method, in Gaussians, with rev-vdW-DF2's vibrations. The atoms condense by their elements' measured enthalpies of sublimation (CRC Handbook, 2000), and a compound forms from its elements in rev-vdW-DF2. It has no spin–orbit coupling, whose lowering of a heavy atom would put deposition further downhill. No rate or simulation uses it. Against the tabulated enthalpies of 12 reductions of gaseous halides and oxides by H₂, the mean absolute error was 0.46 eV (20% of the mean size) in ωB97M-V, 0.55 (23%) in ωB97M(2) and 0.35 (15%) in CCSD(T). So ωB97M-V missed our pass mark (0.5 eV and 15%). On the 26 reactions by which the slabs' methods were checked, the mean absolute error was 0.72 eV (21% of the mean size) in ωB97M-V, 0.85 (25%) in ωB97M(2) and 0.32 (9.4%) in CCSD(T). On the 3 that burn ligands, the mean absolute error was 1.68 eV (2.7% of the mean size) in ωB97M-V, 1.68 (2.7%) in ωB97M(2) and 0.32 (2.1%) in CCSD(T) (on the 1 that gave a value). No scored case had Rh or Ir.", "enthalpy_at_25_°C_eV": {"CCSD(T)": 2.57, "ωB97M-V": 2.15, "ωB97M(2)": 3.05}}}, "doses": [{"dose": "Mo(CO)6", "sum": "Mo(CO)6(g) → Mo(s) + 6 CO(g)", "steps": [{"step": "Mo(CO)6(g) → Mo(CO)6*", "rev-vdW-DF2": [-4.69, 0.0, 3.7, 3.7, 3.6], "r²SCAN+rVV10": [-5.26, 0.0, 3.7, 3.7, 3.6], "optB88-vdW": [-4.4, 0.0, 3.7, 3.7, 3.6], "RPBE": [-2.05, 0.0, 3.7, 3.7, 3.6]}, {"step": "Mo(CO)6* → Mo(CO)5* + CO*", "rev-vdW-DF2": [-1.43, 0.08, 11.8, 12.0, 12.1], "r²SCAN+rVV10": [-1.57, 0.11, 11.6, 11.8, 11.9], "optB88-vdW": [-1.34, 0.03, 12.4, 12.5, 12.5], "RPBE": [-1.26, 0.0, 13.0, 13.1, 13.1], "bonds_at_the_saddle": "Mo–C 2.73 Å", "log10_prefactor": 12.7}, {"step": "Mo(CO)5* → Mo(CO)4* + CO*", "rev-vdW-DF2": [-0.79, 0.39, 8.1, 8.9, 9.4], "r²SCAN+rVV10": [-1.03, 0.36, 8.5, 9.2, 9.7], "optB88-vdW": [-0.76, 0.36, 8.4, 9.1, 9.6], "RPBE": [-0.68, 0.33, 8.8, 9.5, 9.9], "bonds_at_the_saddle": "Mo–C 3.11 Å", "log10_prefactor": 12.3}, {"step": "Mo(CO)4* → Mo(CO)3* + CO*", "rev-vdW-DF2": [0.22, 0.37, 8.9, 9.6, 10.1], "r²SCAN+rVV10": [0.22, 0.4, 8.6, 9.3, 9.9], "optB88-vdW": [0.22, 0.32, 9.4, 10.0, 10.5], "RPBE": [0.12, 0.19, 10.8, 11.2, 11.4], "bonds_at_the_saddle": "Mo–C 3.47 Å", "log10_prefactor": 12.9}, {"step": "Mo(CO)3* → Mo(CO)2* + CO*", "rev-vdW-DF2": [0.35, 0.42, 8.8, 9.6, 10.2], "r²SCAN+rVV10": [0.37, 0.45, 8.4, 9.3, 9.9], "optB88-vdW": [0.32, 0.38, 9.2, 9.9, 10.4], "RPBE": [0.21, 0.29, 10.2, 10.7, 11.1], "bonds_at_the_saddle": "Mo–C 2.82 Å", "log10_prefactor": 13.3}, {"step": "Mo(CO)2* → Mo(CO)* + CO*", "rev-vdW-DF2": [0.5, 0.5, 8.6, 9.3, 9.9], "r²SCAN+rVV10": [0.55, 0.55, 8.2, 9.3, 9.9], "optB88-vdW": [0.44, 0.44, 9.0, 9.7, 10.2], "RPBE": [0.39, 0.39, 8.8, 9.6, 10.1], "bonds_at_the_saddle": "Mo–C 3.05 Å", "log10_prefactor": 13.7}, {"step": "Mo(CO)* → Mo* + CO*", "rev-vdW-DF2": [0.2, 0.2, 11.1, 11.5, 11.8], "r²SCAN+rVV10": [0.17, 0.2, 10.9, 11.4, 11.7], "optB88-vdW": [0.16, 0.16, 11.9, 12.1, 12.3], "RPBE": [0.12, 0.12, 12.6, 12.9, 13.1], "bonds_at_the_saddle": "Mo–C 2.77 Å", "log10_prefactor": 13.3}, {"step": "CO* → CO(g)", "times": "6", "rev-vdW-DF2": [1.97, 1.97, -4.7, -1.1, 1.4], "r²SCAN+rVV10": [2.17, 2.17, -6.7, -2.8, -0.1], "optB88-vdW": [1.91, 1.91, -4.0, -0.5, 1.8], "RPBE": [1.45, 1.45, 0.9, 3.5, 5.3], "log10_prefactor": 16.2}, {"step": "Mo* → Mo(s)", "reaction_energy_eV": {"rev-vdW-DF2": -1.12, "r²SCAN+rVV10": -1.18, "optB88-vdW": -1.03, "RPBE": -0.99}}]}]}, "competing_reactions": {"fastest_steps_of_each_reactant_and_ligand": {"Mo(CO)6*": [{"step": "Mo(CO)6* → Mo(CO)5* + CO*", "values": "as above"}, {"step": "Mo(CO)6* → Mo(CO)6(g)", "rev-vdW-DF2": [4.69, 4.69, -30.9, -22.1, -16.0], "r²SCAN+rVV10": [5.26, 5.26, -37.0, -27.2, -20.3], "optB88-vdW": [4.4, 4.4, -27.9, -19.6, -13.8], "RPBE": [2.05, 2.05, -2.9, 1.0, 3.8], "log10_prefactor": 19.1}], "HCHO*": [{"step": "HCHO* → HCO* + H*", "rev-vdW-DF2": [-0.46, 0.41, 9.9, 10.5, 10.9], "r²SCAN+rVV10": [-0.49, 0.43, 9.7, 10.3, 10.8], "optB88-vdW": [-0.44, 0.43, 9.6, 10.3, 10.7], "RPBE": [-0.42, 0.42, 9.8, 10.4, 10.8], "bonds_at_the_saddle": "C–H 1.62 Å", "log10_prefactor": 14.1}, {"step": "HCHO* → CH2* + O*", "rev-vdW-DF2": [-1.52, 0.41, 9.3, 10.0, 10.5], "r²SCAN+rVV10": [-1.65, 0.47, 8.7, 9.5, 10.1], "optB88-vdW": [-1.54, 0.39, 9.5, 10.1, 10.6], "RPBE": [-1.5, 0.42, 9.1, 9.9, 10.4], "bonds_at_the_saddle": "C–O 1.90 Å", "log10_prefactor": 13.6}, {"step": "HCHO* → HCHO(g)", "rev-vdW-DF2": [2.39, 2.39, -7.8, -3.4, -0.4], "r²SCAN+rVV10": [2.68, 2.68, -10.8, -5.9, -2.5], "optB88-vdW": [2.33, 2.33, -7.1, -2.9, 0.0], "RPBE": [1.57, 1.57, 1.0, 3.8, 5.8], "log10_prefactor": 17.6}], "CO*": [{"step": "CO* → C* + O*", "rev-vdW-DF2": [-1.73, 0.83, 3.9, 5.4, 6.4], "r²SCAN+rVV10": [-1.88, 0.9, 3.1, 4.7, 5.8], "optB88-vdW": [-1.71, 0.82, 4.0, 5.4, 6.4], "RPBE": [-1.4, 1.03, 1.8, 3.6, 4.9], "bonds_at_the_saddle": "C–O 1.88 Å", "log10_prefactor": 12.7}, {"step": "CO* → CO(g)", "values": "as above"}]}, "the_precursor_alone": {"about": "One dose and purge of the precursor on the clean face at 400 °C, in rev-vdW-DF2's simulation.", "gases_given_off_less_taken_up_per_nm2": {"CO(g)": 100000, "Mo(CO)6(g)": -17000, "CO2(g)": 0.017}, "left_on_each_nm2": {"O*": 7.1, "C2*": 3.3, "C*": 0.6}, "one_of_its_routes": "Mo(CO)6(g) → Mo(s) + 6 CO(g)", "steps": [{"step": "Mo(CO)6(g) → Mo(CO)6*", "values": "as above"}, {"step": "Mo(CO)6* → Mo(CO)5* + CO*", "values": "as above"}, {"step": "Mo(CO)5* → Mo(CO)4* + CO*", "values": "as above"}, {"step": "Mo(CO)4* → Mo(CO)3* + CO*", "values": "as above"}, {"step": "Mo(CO)3* → Mo(CO)2* + CO*", "values": "as above"}, {"step": "Mo(CO)2* → Mo(CO)* + CO*", "values": "as above"}, {"step": "Mo(CO)* → Mo* + CO*", "values": "as above"}, {"step": "CO* → CO(g)", "times": "6", "values": "as above"}, {"step": "Mo* → Mo(s)", "values": "as above"}]}, "by_thermodynamics": {"about": "Each reactant's most favourable overall reaction by itself or with the film, whatever its rate, among the calculated solids and this network's gases, by rev-vdW-DF2's free energy at 300 °C.", "Mo(CO)6": {"reaction": "14 Mo(s) + Mo(CO)6(g) → 6 Mo2C(s) + 3 MoO2(s)", "electronic energy, and free energy at 200, 300 and 400 °C with each gas at 1 bar, in eV": {"rev-vdW-DF2": [-12.88, -11.18, -10.78, -10.4], "r²SCAN+rVV10": [-13.41, -11.72, -11.31, -10.93], "optB88-vdW": [-13.02, -11.33, -10.93, -10.54], "RPBE": [-7.84, -6.15, -5.75, -5.36]}, "agreement": "The functionals agree on the sign at 300 °C, where they differ by up to 5.56 eV, or 57% of its mean size."}, "HCHO": {"reaction": "5/2 Mo(s) + HCHO(g) → Mo2C(s) + 1/2 MoO2(s) + H2(g)", "electronic energy, and free energy at 200, 300 and 400 °C with each gas at 1 bar, in eV": {"rev-vdW-DF2": [-2.58, -2.44, -2.37, -2.32], "r²SCAN+rVV10": [-2.65, -2.51, -2.45, -2.39], "optB88-vdW": [-2.64, -2.5, -2.44, -2.39], "RPBE": [-1.71, -1.57, -1.51, -1.46]}, "agreement": "The functionals agree on the sign at 300 °C, where they differ by up to 0.94 eV, or 43% of its mean size."}}, "decomposition_in_the_gas": {"method": "Single points in Gaussian bases in our DFT code, on PBE0-D3(BJ) structures, for the single steps that a search with the learned potential OrbMol-v2 found likeliest. Saddles have transition-state theory's rates, and bonds that break without one a ceiling, from rejoining at every collision. The rates are for 10 Pa of the vapour in 100 Pa of N2, and are forward ones alone, so less is lost where the products rejoin. Surfaces, chains and routes of several steps aren't counted, and can be far faster. Against 5 measured rates of silanes' and aluminium alkyls' eliminations at high pressure, the rates were off by a mean factor of 18.1 in ωB97M-V, 19.8 in PBE0-D3(BJ) and 86.0 in r²SCAN-D4. As free-energy barriers, in ωB97M-V, 8 differences between them of over 0.2 eV (0.68 on average) were 29% off, and 100% had the right sign. So ωB97M-V missed our pass mark (tenfold, with differences under 50% off and 85% right in sign). No transition metal's rate was checked, nor the slowing at low pressure. These rates aren't in the simulation.", "Mo(CO)6": {"fastest_at_400_°C": "Mo(CO)6 → Mo(CO)5 + CO", "log10 of a ceiling on the calculated channels' forward rate per second at 200, 300 and 400 °C": {"ωB97M-V": [1.6, 4.4, 5.6], "PBE0-D3(BJ)": [0.0, 3.2, 5.1], "r²SCAN-D4": [0.0, 3.2, 5.1], "ωB97M(2)": [0.3, 3.5, 5.2], "CCSD(T)": [1.2, 4.1, 5.5]}}, "HCHO": {"fastest_at_400_°C": "HCHO → CO + H2", "log10 of the calculated channels' forward rate per second at 200, 300 and 400 °C": {"ωB97M-V": [-27.2, -20.6, -16.0], "PBE0-D3(BJ)": [-26.6, -20.1, -15.5], "r²SCAN-D4": [-25.1, -18.9, -14.5], "ωB97M(2)": [-28.1, -21.3, -16.5], "CCSD(T)": [-27.1, -20.5, -15.9]}}}}, "simulated_growth": {"about": "Simulated every 25 °C. Growth is the metal's atoms a nm² in the last cycle, and counts from 0.15. It's unlimited, as in chemical vapour deposition, if it's over 30 or if a dose of the precursor by itself still deposits over a quarter as much after 200 to 1,900 s of it, on the shared steps, which lack any traps or routes that this cycle's add. That deposit may then still be changing, by tenfold or more. What one reactant deposits otherwise is named at about that share, and etching is a net loss of the metal. Such rates assume an endless supply of gas. Self-limited growth needn't be saturated, since the cycle may clear the residues that stop a reactant by itself. A window is where growth is self-limited, the metal's share of the deposit is within 9 at.% of the film's, the precursor doesn't go on depositing with its residues, and no foreign solid is named. One is named only if it's favoured at the end of every dose (in unlimited growth, of the precursor's), among the elements and the incomplete set of compounds, nearly all binary, that were calculated. The face also has to hold over one atom a nm² of each of its foreign elements, even if only in whole ligands, so a solid may be favoured within a window too. Of several, the one that gains most for each of its atoms is named, though another may be more stable. All four functionals put every checked deposition from a halide, a carbonyl or RuO4 too far uphill, by about half of its enthalpy's mean size, so a lack of growth, or etching, may be false even where they agree.", "doubt": "The precursor's carbon has no sink in the model's main runs, so any that stays shuts the face, and limits the growth by assumption. A lack of deposition by the precursor alone, or a window's upper end, is therefore no sign that it's stable. In the other limit, if its carbon can also become graphite with no barrier, which may be too easy, the precursor alone first goes on depositing at 125 °C in rev-vdW-DF2. Only bare C atoms and chains become graphite, so any other fragments can jam the face, and delay that by over 100 K. In rev-vdW-DF2, r²SCAN+rVV10 and optB88-vdW the equations couldn't be integrated at some temperatures up to 400 °C, which count as giving no growth. Near or below the simulated amounts of O*, DFT's layers rebuild the face or react, so their saturation is unsure, and a real face may go on reacting.", "rev-vdW-DF2": {"°C": [100, 150, 200, 350, 400], "Mo in a cycle": [0, 0, 0, 6800, 9100], "Mo from the precursor alone, with no sink for its carbon": [0.036, 1.8, 47, 1100, 2200], "Mo from the precursor alone, if its residues can form solids, and its carbon graphite, with no barrier": [0.04, 1.9, 55, 270, 140], "C left in broken ligands by its first dose": [0, 0.16, 3.0, 4.5, 7.1], "at_200_°C_where_the_cycles_give_no_growth": {"left_on_each_nm2": {"O*": 14, "C2*": 6.5, "C*": 1.2, "H*": 0.67}}}, "r²SCAN+rVV10": {"°C": [100, 150, 200, 250], "Mo in a cycle": [0, 0, 0, 0], "Mo from the precursor alone, with no sink for its carbon": [0, 0.18, 5.0, 79], "Mo from the precursor alone, if its residues can form solids, and its carbon graphite, with no barrier": [0, 0.18, 5.0, 94], "C left in broken ligands by its first dose": [0, 0.096, 0.3, 2.7], "at_275_°C_where_the_cycles_give_no_growth": {"left_on_each_nm2": {"O*": 14, "C2*": 7.0, "H*": 0.58, "C*": 0.28}}}, "optB88-vdW": {"°C": [100, 150, 200, 350, 400], "Mo in a cycle": [0, 0, 0, 17000, 15000], "Mo from the precursor alone, with no sink for its carbon": [0.1, 6.4, 170, 1300, 2600], "Mo from the precursor alone, if its residues can form solids, and its carbon graphite, with no barrier": [0.1, 6.8, 180, 32, 11], "C left in broken ligands by its first dose": [0, 0.42, 4.6, 7.0, 7.1], "at_200_°C_where_the_cycles_give_no_growth": {"left_on_each_nm2": {"O*": 14, "C2*": 6.4, "C*": 1.5, "H*": 0.16}}}, "RPBE": {"°C": [100, 150, 200, 250, 300, 350, 400], "Mo in a cycle": [0, 0, 0, 0, 0, 0, 0], "Mo from the precursor alone, with no sink for its carbon": [84, 1900, 130, 87, 83, 51, 91], "Mo from the precursor alone, if its residues can form solids, and its carbon graphite, with no barrier": [88, 1900, 140, 45, 22, 12, 7.6], "still_changing_in_the_last_cycle": "450 to 475 °C", "C left in broken ligands by its first dose": [0.14, 2.7, 2.3, 3.9, 3.9, 3.6, 3.5], "at_400_°C_where_the_cycles_give_no_growth": {"left_on_each_nm2": {"O*": 14, "C2*": 6.5, "C*": 0.8}, "most_limiting_step": "C* + O* → CO*, in the dose and purge of HCHO. Its barrier on the bare face is 2.42 eV. Made ten times faster both ways, it raises the growth a few cycles later from 8.7e-06 to 0.0027, the most of 22 tried that pile up no residue. Over the last 20 of 200 more cycles the mean growth is 0.14 with that haste, and 0.00037 without."}}, "rev-vdW-DF2, if every adsorbate crowds every other": {"50 to 150 °C": "no growth of Mo, with solid C favoured", "175 to 250 °C": "no growth of Mo, with solid MoO2 favoured", "275 to 300 °C": "no growth of Mo, with solid MoO2 favoured; the precursor by itself deposits more if its residues can form Mo2C", "325 to 600 °C": "no growth of Mo, with solid MoO2 favoured", "625 to 650 °C": "no growth of Mo"}}, "one_simulated_cycle": {"about": "Cycle 47 of rev-vdW-DF2's simulation at 325 °C, on each nm². Only the largest amounts are given.", "doses": [{"dose": "Mo(CO)6", "gases_given_off_less_taken_up": {"CO(g)": 16000, "Mo(CO)6(g)": -2600}, "left_after_its_purge": {"O*": 14, "C2*": 6.8, "C*": 0.64}}, {"dose": "HCHO", "gases_given_off_less_taken_up": {"HCHO(g)": -1100000, "H2(g)": 1100000, "CO(g)": 1100000, "CO2(g)": 0.95, "C2H2(g)": 0.47}, "left_after_its_purge": {"O*": 14, "C2*": 6.8, "C*": 0.68}}]}, "simulated_window_up_to_400_°C": {"rev-vdW-DF2": "none", "r²SCAN+rVV10": "none", "optB88-vdW": "none", "RPBE": "none", "agreement": "No functional has one.", "rev-vdW-DF2, if every adsorbate crowds every other": "none"}}